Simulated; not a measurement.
{"formula": "SnH2F4", "space_group": "Cc", "property": "Bader charges", "method": {"name": "r²SCAN+rVV10, with Bader's analysis of the density", "program": "our DFT code", "known_error": "In our tests on over 100 crystals, our DFT code's and VASP's mean charges of an element differed by 0.01 e in the median, and by about 0.3 e at most, in perchlorates, where our DFT code's match a calculation with all the electrons."}, "notes": ["A Bader charge is not an oxidation state: in a salt it's usually smaller, and in an alloy it also counts how the atoms share the space.", "Our own script averages the atoms' charges, and gives any maximum of the density on a bond between two like atoms of a non-metal or metalloid to those atoms.", "The values leave out spin–orbit coupling.", "The remaining notes are on the crystal's structure and ground state.", "The gap of a halide in r²SCAN+rVV10 is typically 25 to 35% too narrow, by our tests."], "caution": "The crystal's structure or ground state is in some doubt; see the notes after the results.", "values": {"mean_charges_e": {"Sn": 1.65, "H": 0.75, "F": -0.78}, "mean_basin_volumes_Å3": {"Sn": 23.2, "H": 0.9, "F": 16.5}}, "structure": {"cell": {"a": 5.197, "b": 10.201, "c": 7.037, "beta": 102.17}, "sites": [["Sn", "4a", 0, 0.1407, 0], ["H", "4a", 0.0185, 0.4541, 0.6941], ["H", "4a", 0.4179, 0.2586, 0.8759], ["F", "4a", -0.0275, 0.2778, 0.2142], ["F", "4a", 0.2078, 0.4597, 0.6721], ["F", "4a", 0.2811, -0.0547, 0.7248], ["F", "4a", 0.3714, 0.2766, 0.0083]], "relaxed_in": "r²SCAN+rVV10", "starting_structure": "a calculated one from the Alexandria database"}, "ground_state": {"method": "r²SCAN+rVV10", "program": "our DFT code", "energy_above_hull_meV_per_atom": 44, "magnetic_order": "none"}, "notes_on_the_results": {"notes": ["The remaining notes are on the crystal's structure and ground state.", "The crystal's relaxation moved far from the starting structure.", "Started from a learned potential's guess instead, DFT relaxes the crystal into another form, with space group Cc and 12.37 Å³ per atom, which is 24 meV per atom lower, and which the energy above the hull doesn't count."]}, "run_times": {"this_property": ["Our DFT code, r²SCAN+rVV10 single point with Bader charges (14 atoms, 245 k-points): 11 s on 16 vCPUs (AMD EPYC)."]}}